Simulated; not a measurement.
{"formula": "LaPd2InGa2", "space_group": "P-3m1", "property": "plasma frequency and Fermi velocity", "method": {"name": "r²SCAN", "program": "The DFT code and BoltzTraP2 26.3.1", "known_error": "In our tests on 28 metals, its plasma frequencies missed the measured ones by 13% in the median and were mostly too high, most of all in the magnets Fe and FeSn, at 1.7 and 2.6 times the measured."}, "notes": ["BoltzTraP2 interpolated the bands from 211 irreducible k-points. The sums over the Fermi surface are at 300 K, without spin–orbit coupling. The plasma frequency is Drude's, unscreened. All electrons are taken to have one mean free path λ, which isn't calculated. Correlations that make electrons heavier are left out."], "structure": {"cell": {"a": 4.399, "c": 7.244}, "sites": [["La", "1a", 0, 0, 0], ["Pd", "2d", "1/3", "2/3", 0.3413], ["In", "1b", 0, 0, 0.5], ["Ga", "2d", "1/3", "2/3", 0.7302]], "relaxed_in": "r²SCAN", "starting_structure": "a calculated one from the Alexandria database"}, "values": {"plasma_frequency_eV": 5.07, "rms_fermi_velocity_1e5_m_per_s": 5.74, "resistivity_times_mean_free_path_1e-16_ohm_m2": 12.0, "lowest_plasma_frequency_eV": 3.74, "highest_plasma_frequency_eV": 5.62, "resistivity_times_mean_free_path_along_best_axis_1e-16_ohm_m2": 10.2, "resistivity_times_mean_free_path_along_worst_axis_1e-16_ohm_m2": 18.6}, "ground_state": {"method": "r²SCAN", "program": "dft", "energy_above_hull_meV_per_atom": 71, "magnetic_order": "none"}, "notes_on_the_results": {"notes": ["The plasma frequency is 5.62 eV in the ab plane and 3.74 along c, with a root mean square of 5.07. On their own k-mesh, these sums have 0.60 states per eV and atom at the Fermi level.", "The resistivity times λ is 10.2 × 10⁻¹⁶ Ω m² in the ab plane and 18.6 along c, with a harmonic mean of 12.0."]}, "run_times": {"this_property": ["r²SCAN single point with band energies, 2 runs (6 atoms, 450 k-points): 10 s (bands at 82 k-points) and 14 s (bands at 211 k-points) on 4 vCPUs (AMD EPYC).", "r²SCAN single point with band energies (6 atoms, 450 k-points, bands at 320 k-points): 13 s on 16 vCPUs (AMD EPYC).", "BoltzTraP2, band interpolation and Boltzmann transport, 2 runs (6 atoms, 5 bands): 8 s (82 irreducible k-points) and 8 s (211 irreducible k-points) on 4 vCPUs (Intel Xeon).", "Together these used 6.1 vCPU-minutes."]}}